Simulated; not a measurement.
{"formula": "PbPuF6", "space_group": "R-3m", "property": "band gap", "method": {"name": "HSE06, without phonons or spin–orbit coupling", "program": "dft", "known_error": "We have no test on such magnets, and in our tests on four magnetic dioxides of actinides HSE06 missed the measured gap by 0.3 eV on average."}, "notes": ["The least direct gap is taken within one spin.", "Spin–orbit coupling, which is left out, splits a partly filled f shell, and may change this gap markedly.", "Coordinates of k are in the reciprocal axes of the conventional cell.", "The remaining notes are on the crystal's structure and ground state.", "A partly filled 5f shell has several states in r²SCAN, and a calculation can end in one that is up to 0.1 eV per atom above the lowest, with another gap and another ranking of the magnetic orders. An order of the 5f electrons can distort a crystal far more here than it really does: in our tests it strained a cubic one by 3.5%.", "r²SCAN puts the filled 5f levels of plutonium too high and the empty ones too low, so the real gap may be much wider than r²SCAN's, as it was by 1.5 to 2 eV in our tests of three dioxides.", "r²SCAN can choose the wrong magnetic order, or give one to a crystal that really has none."], "caution": "The crystal's structure or ground state is in some doubt; see the notes after the results.", "structure": {"cell": {"a": 6.391, "c": 16.564}, "sites": [["Pb", "3a", 0, 0, 0], ["Pu", "3b", 0, 0, 0.5], ["F", "18h", 0.1557, 0.8443, 0.5789]], "relaxed_in": "r²SCAN", "starting_structure": "a calculated one from the Open Quantum Materials Database"}, "values": {"band_gap_eV": 3.79, "gap_type": "indirect", "valence_top_at": "zone-boundary point k = (0, 0, 1.5)", "conduction_bottom_at": "zone-boundary point k = (0, 0.5, 1)", "least_direct_gap_eV": 3.84, "least_direct_gap_at": "zone-boundary point k = (0, 0.5, 1)", "band_gap_with_spin_orbit_eV": null}, "ground_state": {"method": "r²SCAN", "program": "dft", "energy_above_hull_meV_per_atom": 74, "band_gap_eV": 1.21, "band_gap_with_spin_orbit_eV": 1.28, "magnetic_order": "ferromagnetic", "kind_of_order_is_decided_in_this_method": false}, "notes_on_the_results": {"notes": ["Both edges belong to the majority spin.", "HSE06 with spin–orbit coupling isn't set up here for magnets. The change that the coupling makes in r²SCAN would leave a gap of 3.86 eV, but what it does to this partly filled shell there needn't hold in HSE06.", "The remaining notes are on the crystal's structure and ground state.", "The crystal's relaxation began in space group Fm-3m with 8 atoms in the primitive cell, and didn't keep that symmetry.", "The ground state's moments on plutonium are the spins alone, without the orbital moments that spin–orbit coupling brings. The real moments on plutonium, and their order, may be quite different, or they may vanish.", "The magnetic order is undecided, since the lowest states are too close to rank with confidence.", "The gap depends on the order: in r²SCAN and on the same k-points, another state, with opposed spins and no net moment, has a gap that is 0.14 eV wider."]}, "run_times": {"this_property": ["HSE06 single point with band energies, 2 runs (8 atoms, 50 k-points, bands at 2 k-points, spin-polarised): 2.0 to 2.3 min each on 16 vCPUs.", "PBEsol+U single point, 2 runs (8 atoms, 16 k-points, spin-polarised): 6 to 10 s each on 4 vCPUs (Intel Xeon).", "PBEsol+U search for the lowest filling of the orbitals (8 atoms, 16 k-points, spin-polarised, light settings): 35 s on 4 vCPUs (Intel Xeon).", "Together these used 72 vCPU-minutes."]}}